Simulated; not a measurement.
{"film": "amorphous InGaZnO₄ of low density (5.53 g/cm³)", "defect": "an oxygen vacancy", "method": "Plane-wave PAW DFT in VASP 6.6.1, with the potentials In_d, Ga_d_GW, Zn, O and H, at 450 eV, in a periodic amorphous cell of about 72 metal atoms, made self-consistent at the one k-point (¼, ¼, ¼). Each run begins with a rough one in PBEsol, which in a charged cell gives a BRMIX warning, as it starts from neutral atoms. Every run is a single point at a structure that r²SCAN relaxed in our DFT code, in a cell that a learned potential had quenched. A defect's structure is a minimum from a search about one site. It needn't be the lowest there, nor its charge the stable one. The cell has one defect for about 100 O, and a uniform background cancels any charge. Its O are matched to the perfect film's by the least movement, which also names any vacant site, and a distance from the defect is from the nearest of that site and its H. r²SCAN and LAK are meta-GGAs, and HSE06 is a screened hybrid. A quadrupole coupling, as NMR sees it, is C_Q = eQV_zz/h, where V_zz is the largest principal value in size of the electric field gradient at the nucleus, with the atoms at rest and no spin. η is that tensor's asymmetry, from 0 to 1, and near 1 the sign of C_Q means little. Q is 2.85783 for ²H, −25.58 for ¹⁷O, 772 for ¹¹⁵In, 107 for ⁷¹Ga and 122 for ⁶⁷Zn, in mb (Pyykkö, Mol. Phys. 116, 1328, 2018), the last good to 8%. The cores are frozen, so their polarisation is left out. The atoms described are any H, any hydroxyl's O, the nearest metal to any H on metal and, where electrons are trapped, the nearby metal or pair of metals whose spheres gain most s electrons in r²SCAN. Beside an H, those must also match the metals that hold the electrons in our DFT code. If that leaves no O or no metal, the most changed one is added, which is that within 4 Å whose 1s level the defect moves most, up or down. In, Ga and Zn count as bonded to O within 2.65, 2.35 and 2.5 Å, and to H within 2.45, 2.2 and 2.25, and H to O within 1.3.", "film's_making": "The film is modelled by 8 cubic, periodic and stoichiometric cells of 168 atoms, with no surface and no hydrogen of their own. A learned potential cooled each from a melt, at 10 K/ps from 1,900 to 700 K, in a swollen box that it then released, which left it less dense, with wider voids. r²SCAN relaxed the cells to zero pressure, though a cube keeps a shear stress of about 1 GPa, and aged them: it put a vacancy (neutral, and +2) or a proton at each O, or a hydride beside each metal atom, relaxed, undid that and relaxed again, and kept any form that was over 0.04 eV lower with no O–O or metal–metal bond. A wider search can still find lower ones. A sputtered or ALD film isn't made so, and its structure may differ.", "known_errors": "Against PySCF's r²SCAN with all electrons in 11 small molecules, the gradients at In, Ga and Zn were on average 10 to 12% too small with the usual potentials, and 2 to 4% with semicore ones, which free the next s and p shells. With either they were about 4% too small at O, and 3% too large at H. In four cells of amorphous InGaZnO₄, semicore potentials raised In's by 10%, Ga's by 9% and Zn's by 4%. No value here is corrected for that. In five defects' cells with the usual potentials, a cutoff of 600 eV or four k-points moved an element's in r²SCAN by under 1% on average. No larger cell was tried, and no second code has repeated a film.", "lab_check": "Against seven measured couplings of Zn, Ga and O in crystalline oxides and hydroxides, r²SCAN's median miss was 20%, which misses our bar of 15%, LAK's 20% and HSE06's 18%. r²SCAN's were 20 to 26% too small at three Ga, 43% at the one Zn, and up to 17% too large at three O. With semicore potentials, which we tried afterwards, its median miss was 18%. We found none at In or H, or in a film.", "series": "Quadrupole couplings: oxygen vacancies in amorphous InGaZnO₄ of low density (5.53 g/cm³)", "cell": {"name": "cell 4, site 114", "atoms_with_no_defect": "In24 Ga24 Zn24 O96", "side_Å": 13.16, "film's_density_g/cm³": 5.53}, "charge": "0", "metals_about_the_vacant_site_in_the_perfect_film": "InGa2Zn", "atoms_within_4_Å_of_the_defect_or_described_below,_by_their_numbers_in_this_cell,_xyz_in_Å": "the vacant site: 0.00 0.00 0.00; Ga 35: 1.49 -0.18 -0.74; Zn 66: -0.50 -1.65 -0.34; O 147: -1.32 -0.47 -1.74; In 22: 1.10 0.30 2.13; Ga 24: -2.01 1.12 -1.08; O 156: -2.41 1.00 0.75; O 134: 2.63 -0.39 0.79; O 96: 0.20 2.12 1.79; O 105: 2.19 1.52 -1.32; O 77: 1.62 -0.95 -2.41; O 128: -1.08 2.62 -1.68; O 94: 0.14 -1.24 3.06; Ga 33: -1.65 2.22 1.92; Zn 53: -1.39 -2.01 2.38; O 98: -1.68 -3.01 0.68; Zn 69: 0.89 2.82 -1.91; O 104: -0.11 -3.12 -1.65; In 8: -0.27 -1.27 -3.39", "about_this_form": ["In r²SCAN this form's highest filled level lies 0.3 to 0.7 eV under the conduction edge. "], "nuclei": [{"nucleus": "¹⁷O of atom 77", "is": "the most changed O within 4 Å", "neighbours_(and_how_many_O_each_metal_has)": "Ga at 1.84 Å (3 O), Zn at 1.95 Å (4 O), In at 2.16 Å (6 O)", "from_the_defect_Å": 3.06, "in_the_perfect_film": "Ga at 1.80 Å (4 O), Zn at 1.99 Å (4 O), In at 2.17 Å (5 O)", "moved_from_there_Å": 0.09, "in_the_perfect_film_in_r²SCAN": {"C_Q_MHz": 4.75, "η": 0.69}, "C_Q_MHz": {"r²SCAN": 4.38, "LAK": 4.12, "HSE06": 4.5}, "η": {"r²SCAN": 0.8, "LAK": 0.82, "HSE06": 0.75}}, {"nucleus": "⁷¹Ga of atom 35", "is": "a metal with a share of the trapped electrons", "neighbours": "O at 1.84, 1.92 and 1.92 Å; nearest metal Zn at 2.51 Å", "from_the_defect_Å": 1.67, "in_the_perfect_film": "O at 1.80, 1.86, 1.86 and 1.87 Å; nearest metal Zn at 3.01 Å", "moved_from_there_Å": 0.22, "s_electrons_gained_in_r²SCAN": 0.09, "in_the_perfect_film_in_r²SCAN": {"C_Q_MHz": -17.5, "η": 0.98}, "C_Q_MHz": {"r²SCAN": 25.6, "LAK": 25.9, "HSE06": 26.4}, "η": {"r²SCAN": 0.53, "LAK": 0.54, "HSE06": 0.57}}, {"nucleus": "⁶⁷Zn of atom 66", "is": "a metal with a share of the trapped electrons", "neighbours": "O at 2.01, 2.01 and 2.06 Å; nearest metal Ga at 2.51 Å", "from_the_defect_Å": 1.76, "in_the_perfect_film": "O at 1.94, 1.98, 2.00 and 2.02 Å; nearest metal Zn at 2.94 Å", "moved_from_there_Å": 0.37, "s_electrons_gained_in_r²SCAN": 0.06, "in_the_perfect_film_in_r²SCAN": {"C_Q_MHz": 19.1, "η": 0.89}, "C_Q_MHz": {"r²SCAN": 13.1, "LAK": 13.5, "HSE06": 13.9}, "η": {"r²SCAN": 0.83, "LAK": 0.81, "HSE06": 0.78}}], "other_atoms_within_4_Å": {"columns": "the atom (and its neighbours), its distance from the defect in Å, C_Q in MHz in the perfect film in r²SCAN, the same here in r²SCAN, LAK and HSE06, and η here in r²SCAN", "rows": ["O 147 (InGaZn, was InGaZn2) 2.23 -3.95 5.00 4.75 5.24 0.86", "In 22 (4 O, was 5 O) 2.42 -216 -171 -168 -179 0.74", "Ga 24 (4 O, was 5 O) 2.54 6.6 4.0 4.0 4.3 0.51", "O 156 (Ga2Zn) 2.72 6.43 5.81 5.43 6.02 0.36", "O 134 (InGa2) 2.78 5.74 5.78 5.38 6.07 0.27", "O 96 (InGaZn) 2.78 4.86 4.70 4.33 4.89 0.50", "O 105 (Ga2Zn) 2.97 5.40 5.87 5.52 5.97 0.55", "O 128 (Ga2Zn) 3.30 5.36 5.37 5.03 5.57 0.72", "O 94 (InZn2) 3.31 4.94 4.93 4.44 5.18 0.29", "Ga 33 (4 O) 3.37 -10.2 -9.4 -9.4 9.9 0.99", "Zn 53 (4 O) 3.42 29.4 29.5 29.9 29.9 0.67", "O 98 (Zn5) 3.52 2.78 2.48 2.32 2.56 0.84", "Zn 69 (4 O) 3.52 -22.0 -24.4 -24.7 -25.8 0.59", "O 104 (InGaZn2, was GaZn2) 3.53 3.97 3.20 -2.91 3.45 0.95", "In 8 (6 O, was 5 O) 3.63 181 192 190 203 0.73"]}, "run_times": ["r²SCAN ground state, with core levels and field gradients, in VASP, 2 runs (167 to 168 atoms): 605 to 858 s each on 16 vCPUs (AMD EPYC).", "LAK ground state, with core levels and field gradients, in VASP (167 atoms): 690 s on 16 vCPUs (AMD EPYC).", "HSE06 ground state, with core levels and field gradients, in VASP (167 atoms): 2,784 s on 16 vCPUs (AMD EPYC)."]}